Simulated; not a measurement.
{"formula": "CaCu3Ir4O12", "space_group": "Im-3", "property": "magnetic ordering temperature, exchange couplings and magnons", "method": {"name": "r²SCAN linear response, with a classical Monte Carlo", "program": "The DFT code and UppASD 6.0.2"}, "notes": ["These values belong to the calculated collinear order, which may well not be the real one, and another order would have others.", "The spins are turned slightly, with all the electrons free to relax, and the energy is mapped on E = −Σ J e·e over pairs of unit vectors, so a positive J favours parallel spins.", "The Curie–Weiss temperature is much rougher than an ordering temperature, and can have the wrong sign where couplings compete.", "A coupling's neighbours are the number of such pairs that an atom of its first site has, on average.", "The values leave out spin–orbit coupling.", "The remaining notes are on the crystal's structure and ground state.", "r²SCAN binds monovalent Cu in oxides too weakly against divalent Cu and the metal, by about 0.1 eV for each Cu atom in our test against measurement. So it makes Cu₂O unstable against CuO and Cu, though the real one is stable.", "Without a U, r²SCAN can turn an insulating oxide or halide with moments into a metal.", "The magnetic orders were compared without spin–orbit coupling, which is strong on Ir, and can change which is lowest.", "r²SCAN can give a metal moments that are too large, or that the real one lacks, and can choose the wrong order."], "caution": "Some of these results are doubtful; see the notes after them.", "values": {"curie_temperature_K": 68, "mean_field_temperature_K": 122, "curie_weiss_temperature_K": 71, "model_keeps_the_order": true, "magnon_bandwidth_meV": 271, "mean_spins_with_what_they_induce_μB": {"Cu": 0.6, "Ir": 0.68}, "chief_couplings": [{"pair": "Cu–Ir", "distance_Å": 3.23, "neighbours": 8, "spins": "opposed", "J_meV": -0.87}, {"pair": "Cu–Ir", "distance_Å": 6.18, "neighbours": 8, "spins": "opposed", "J_meV": 0.26}, {"pair": "Cu–Ir", "distance_Å": 6.18, "neighbours": 8, "spins": "opposed", "J_meV": -0.13}, {"pair": "Cu–Ir", "distance_Å": 6.18, "neighbours": 8, "spins": "opposed", "J_meV": 0.06}, {"pair": "Cu–Cu", "distance_Å": 3.73, "neighbours": 4, "spins": "parallel", "J_meV": -0.06}, {"pair": "Cu–Cu", "distance_Å": 6.46, "neighbours": 8, "spins": "parallel", "J_meV": 0.92}, {"pair": "Cu–Cu", "distance_Å": 7.46, "neighbours": 2, "spins": "parallel", "J_meV": 2.12}, {"pair": "Cu–Cu", "distance_Å": 7.46, "neighbours": 4, "spins": "parallel", "J_meV": -0.02}, {"pair": "Ir–Ir", "distance_Å": 3.73, "neighbours": 6, "spins": "parallel", "J_meV": 7.52}, {"pair": "Ir–Ir", "distance_Å": 5.27, "neighbours": 6, "spins": "parallel", "J_meV": -0.96}, {"pair": "Ir–Ir", "distance_Å": 5.27, "neighbours": 6, "spins": "parallel", "J_meV": -0.64}, {"pair": "Ir–Ir", "distance_Å": 7.46, "neighbours": 6, "spins": "parallel", "J_meV": -0.91}]}, "structure": {"cell": {"a": 7.458}, "sites": [["Ca", "2a", 0, 0, 0], ["Cu", "6b", 0, 0.5, 0.5], ["Ir", "8c", 0.25, 0.25, 0.25], ["O", "24g", 0, 0.1701, 0.3072]], "relaxed_in": "r²SCAN", "starting_structure": "a calculated one from the Materials Project"}, "measured": ["Measurements find no magnetic order, down to 0.04 K, by muon spin relaxation, on a powder (Ming et al., arXiv:2605.07602, 2026)."], "ground_state": {"method": "r²SCAN", "program": "dft", "energy_above_hull_meV_per_atom": 61, "magnetic_order": "ferrimagnetic", "kind_of_order_is_decided_in_this_method": false}, "notes_on_the_results": {"notes": ["An oxide or a halide without a gap is often a false metal, whose couplings can be far from the real crystal's.", "In this calculation it is a metal.", "All of one atom's couplings add up to: Cu +17.1, Ir +34.6 meV. In such a sum each counts as positive where it favours this order. The model fades them out between 12 and 24 Å, and each sum is of the faded ones, though the chief couplings are given whole. In the model, parallel spins lie 4.9 meV per spin above this order, with the structure held.", "In the model this order is stable against every small turn, so no spiral, canting or other order lies lower.", "Moments this small change their size as they turn, which the model leaves out, so the temperatures may be wrong by a factor of two or more. Couplings that oppose this order cancel 40% of those that favour it. The Monte Carlo's figure is sensitive to errors in that share. In a ferrimagnet the Curie–Weiss temperature describes only the susceptibility far above the transition, and says little about the transition itself.", "The magnons are from linear spin-wave theory without anisotropy, and the stiffness D of ħω = Dq² is 573 meV Å². That is an exchange stiffness A of 1.00 pJ/m. But the long waves depend too much on distant couplings for that to be given as a value. The higher magnons would be broadened by the electrons' spin flips. The model holds these small moments at a fixed size, so its magnons may be far off.", "The response is on a k-mesh of 512 points, with a smearing of 0.1 eV.", "A metal's distant couplings converge slowly. In our test on 142 metals of up to 16 atoms, by the force theorem, a k-mesh 1.5 times as fine, with the couplings faded out by 36 Å, changed the mean-field temperature by a median 1%. It changed those stiffnesses and magnon speeds that we would give as values by a median 3%, and one in ten by over 14%, and it reversed the order's stability against small turns in 9 of the metals.", "The remaining notes are on the crystal's structure and ground state.", "The magnetic order is undecided, since the lowest states are too close to rank with confidence.", "Spin–orbit coupling takes the ground state's density of states at the Fermi level from 0.34 to 0.48 per eV per atom."]}, "run_times": {"this_property": ["r²SCAN single point (20 atoms, 5×5×5 k-mesh, spin-polarised, light settings): 10 s on 4 vCPUs (AMD EPYC).", "r²SCAN single point with exchange couplings (20 atoms, 8×8×8 k-mesh, spin-polarised): 12 min on 8 vCPUs (Intel Xeon).", "UppASD, classical Heisenberg Monte Carlo temperature scan with the model's ground state and spin waves (7 spins and 6,825 couplings per cell, supercells of some thousands of spins): 6.3 min on 4 vCPUs (AMD EPYC).", "Together these used 2.1 vCPU-hours."]}}